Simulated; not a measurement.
{"formula": "Ti2RhAu", "space_group": "P4/mmm", "property": "orbital make-up of the electronic states", "method": {"name": "r²SCAN, with Löwdin's projections of the states", "program": "our DFT code", "known_error": "In our tests on 61 crystals, our DFT code and VASP agreed within 0.05 eV on a centre and 1 point on a share nine times in ten, but another choice of orbitals often changes a share by 10 to 60% of itself, and typically moves a centre by 0.1 eV, or by 0.3 for an early metal's d and 0.7 for a metal's p."}, "notes": ["Our DFT code projects the states on free atoms' orbitals, made orthogonal by Löwdin's method, and our own script averages over energy, so counts and shares are approximate.", "A shell's centre is the mean energy of the middle 80% of its filled states, over all its element's atoms, and its marks are the means around their 10% and 90% points. Its count includes its share of the bonds, so a formally empty shell has one too.", "Energies are from the Fermi level, and states are counted down to −12 eV, or −17 for Ti 3d. A shell may have gaps between its marks, so its centre is a mean and needn't be a level. Weight in a distant band can pull a mark far out, and the centre too.", "Densities of states are of both spins, and are converged to about 5%, except beside narrow peaks and in dips. Those at the Fermi level are averaged over about 0.1 eV, so beside a steep edge they take in its tail.", "The rest of the states lies in shells that aren't named, such as most elements' outer s, or in no orbital, as between the atoms. Most metals' empty p shells aren't projected on, so their neighbours' counts and shares take in part of that weight.", "These states are calculated without spin–orbit coupling, which would split Au 5d.", "The remaining notes are on the crystal's structure and ground state.", "r²SCAN can give a metal moments that are too large, or that the real one lacks, and can choose the wrong order."], "values": {"filled_shells": {"Ti 3d": {"electrons_per_atom": 2.9, "centre_eV": -1.87, "lower_mark_eV": -5.4, "upper_mark_eV": -0.3}, "Rh 4d": {"electrons_per_atom": 8.4, "centre_eV": -2.81, "lower_mark_eV": -4.9, "upper_mark_eV": -1.5}, "Au 5d": {"electrons_per_atom": 9.5, "centre_eV": -5.78, "lower_mark_eV": -6.4, "upper_mark_eV": -3.9}}, "states_at_the_fermi_level_per_eV_per_atom": 0.69, "mean_states_per_eV_per_atom_in_ranges_from_the_fermi_level": {"−1.5 to 0 eV": 0.79, "−0.3 to 0 eV": 0.72, "0 to 0.3 eV": 0.7, "0 to 1.5 eV": 1.05}, "shares_at_the_fermi_level_percent": {"Ti 3d": 70, "Rh 4d": 14, "Au 5d": 5, "the rest": 12}, "states_at_the_fermi_level_per_eV_per_atom_of_its_element": {"Ti 3d": 0.96, "Rh 4d": 0.38, "Au 5d": 0.14}}, "structure": {"cell": {"a": 4.013, "c": 3.872}, "sites": [["Ti", "2e", 0, 0.5, 0.5], ["Rh", "1a", 0, 0, 0], ["Au", "1c", 0.5, 0.5, 0]], "relaxed_in": "r²SCAN", "starting_structure": "a calculated one from the Alexandria database"}, "ground_state": {"method": "r²SCAN", "program": "our DFT code", "energy_above_hull_meV_per_atom": 68, "magnetic_order": "antiferromagnetic"}, "notes_on_the_results": {"notes": ["Within 1.5 eV of the Fermi level the density of states, per eV and atom and averaged over about 0.1 eV, is highest (1.48) at +1.15 eV. Within 1.5 eV of the Fermi level it is lowest (0.58) at −1.45 eV."]}, "run_times": {"this_property": ["Our DFT code, r²SCAN single point with density of states (8 atoms, 405 k-points, 2,304-point k-mesh for the density of states, spin-polarised): 33 s on 16 vCPUs (Intel Xeon)."]}}